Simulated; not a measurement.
{"formula": "Zr2TiZn5", "space_group": "I4/mmm", "property": "Bader charges", "method": {"name": "r²SCAN, with Bader's analysis of the density", "program": "our DFT code", "known_error": "In our tests on over 100 crystals, our DFT code's and VASP's mean charges of an element differed by 0.01 e in the median, and by about 0.3 e at most, in perchlorates, where our DFT code's match a calculation with all the electrons."}, "notes": ["Sites are numbered by element in the order of the structure's list, and are given only where an element's atoms differ by 0.05 e or more.", "A Bader charge is not an oxidation state: in a salt it's usually smaller, and in an alloy it also counts how the atoms share the space.", "Our own script averages the atoms' charges, and gives any maximum of the density on a bond between two like atoms of a non-metal or metalloid to those atoms.", "Electrons between the atoms, as in an electride, count as an atom's unless the density has a maximum there."], "structure": {"cell": {"a": 4.412, "c": 13.395}, "sites": [["Zr", "4e", 0, 0, 0.2552], ["Ti", "2a", 0, 0, 0], ["Zn", "2b", 0, 0, 0.5], ["Zn", "8g", 0, 0.5, 0.1103]], "relaxed_in": "r²SCAN", "starting_structure": "a calculated one from the Alexandria database"}, "values": {"mean_charges_e": {"Zr": 1.04, "Ti": 1.16, "Zn": -0.65}, "charges_of_unlike_sites_e": {"Zn1": -0.13, "Zn2": -0.78}, "mean_basin_volumes_Å3": {"Zr": 16.6, "Ti": 11.7, "Zn": 17.1}}, "ground_state": {"method": "r²SCAN", "program": "our DFT code", "energy_above_hull_meV_per_atom": 97, "magnetic_order": "none"}, "run_times": {"this_property": ["Our DFT code, r²SCAN single point with Bader charges (8 atoms, 800 k-points): 21 s on 4 vCPUs (AMD EPYC)."]}}